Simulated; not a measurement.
{"formula": "Zr2Cu7", "space_group": "C2/m", "property": "relaxed structure and formation energy", "method": {"name": "r²SCAN", "program": "dft", "known_error": "On alloys and other crystals with few anions or none in our tests, it missed measured formation enthalpies by 0.05 eV per atom and volumes by 1.5% on average. Its competing phases and elements may have used any of our builds. Put on one zero, their energies agreed within 0.13 meV per atom in nine of ten, but about one magnetic run in fifty ended in another state."}, "notes": ["A learned potential took the relaxation's first steps, and DFT finished it. No distortion of lower symmetry was looked for, except any that an order of spins or orbitals brings, so the crystal may be unstable against one.", "The hull is built from a list of measured and predicted phases of these elements, in the same method. Most of those were relaxed by a learned potential and then loosely by DFT, which in a few left the potential's cell as it was.", "In our tests the cohesive energies of 22 transition metals missed by 0.4 eV per atom on average, and a compound carries its elements' errors in proportion.", "The states at the Fermi level are averaged over about 0.1 eV.", "A label such as Cu1 counts that element's sites, in the structure's order.", "The formation energy is relative to ω-Zr (lower in r²SCAN than its usual form) and fcc Cu.", "Our list of phases has no other structure of this formula, so none was compared."], "structure": {"cell": {"a": 4.792, "b": 8.316, "c": 6.463, "beta": 106.06}, "sites": [["Zr", "4i", 0.3959, 0, 0.7319], ["Cu", "2a", 0, 0, 0], ["Cu", "4e", 0.25, 0.25, 0], ["Cu", "8j", 0.1291, 0.1638, 0.3472]], "relaxed_in": "r²SCAN", "before_relaxation": {"source": "a calculated one, made by putting other elements into a structure from the Materials Project or the Crystallography Open Database and relaxing it with the learned potential PET-OMat", "space_group": "C2/m", "cell": {"a": 4.862, "b": 8.354, "c": 6.473, "beta": 105.89}, "sites": [["Zr", "4i", 0.4038, 0, 0.7356], ["Cu", "2a", 0, 0, 0], ["Cu", "4e", 0.25, 0.25, 0], ["Cu", "8j", 0.1252, 0.1627, 0.3484]]}}, "values": {"formation_energy_eV_per_atom": -0.171, "energy_above_hull_meV_per_atom": 6, "cohesive_energy_eV_per_atom": 4.46, "band_gap_eV": 0.0, "states_at_fermi_level_per_eV_per_atom": 0.64, "unenhanced_sommerfeld_coefficient_mJ_per_K2_per_mol_of_atoms": 1.5, "density_g_per_cm3": 8.42, "volume_Å3_per_atom": 13.75, "magnetic_order": "none", "dimensions_of_bonding": 3, "is_polar": false, "nearest_neighbours_Å": {"Cu–Cu": 2.4, "Zr–Cu": 2.78}, "neighbours": {"Zr": "14 Cu at 2.78 to 2.93 Å and 2 Zr at 3.33 and 3.41 Å", "Cu1": "8 Cu (4 at 2.40 and 4 at 2.55 Å) and 4 Zr (2 at 2.90 and 2 at 2.93 Å) [icosahedron]", "Cu2": "8 Cu (4 at 2.40 and 4 at 2.57 Å) and 4 Zr (2 at 2.91 and 2 at 2.93 Å) [icosahedron]", "Cu3": "8 Cu at 2.46 to 2.79 Å and 4 Zr at 2.78 to 2.84 Å"}, "lowest_mixture_of_other_formulas": [{"formula": "Zr14Cu51", "space_group": "P-6", "share_of_atoms": 0.881, "formation_energy_eV_per_atom": -0.176, "structure_is_from": "the Materials Project"}, {"formula": "Zr3Cu8", "space_group": "Pnma", "share_of_atoms": 0.119, "formation_energy_eV_per_atom": -0.181, "structure_is_from": "the Materials Project"}], "energy_above_that_mixture_meV_per_atom": 6}, "notes_on_the_results": {"notes": ["The relaxed crystal is itself among the listed phases, one from our own calculations.", "No lower state came from starting with parallel or opposed spins."]}, "run_times": {"relaxation_and_ground_state": ["r²SCAN single point, 4 runs (9 atoms): from 11 s (320 k-points, light settings) to 16 s (300 k-points, light settings) on 4 vCPUs (AMD EPYC), summing to 55 s.", "r²SCAN single point, 9 runs: from 10 s (9 atoms, 320 k-points, spin-polarised, light settings) to 25 s (18 atoms, 160 k-points, spin-polarised, light settings) on 16 vCPUs (AMD EPYC), summing to 2.4 min.", "r²SCAN relaxation, 2 runs (9 atoms): 14 s (288 k-points, 6 steps) and 17 s (756 k-points, 4 steps) on 16 vCPUs (AMD EPYC).", "r²SCAN single point with band energies (9 atoms, 384 k-points, bands at 509 k-points): 23 s on 16 vCPUs (AMD EPYC).", "Together these used 57 vCPU-minutes."]}}